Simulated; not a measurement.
{"formula": "Ba2CuCr2F14", "space_group": "C2/c", "property": "magnetic ground state among collinear orders", "method": {"name": "r²SCAN+U (U = 3 eV on Cu and 1 eV on Cr)", "program": "dft", "known_error": "On oxides and halides with a U in our tests, it told rightly whether a magnet has a net moment or is an antiferromagnet in 158 of 184, missed measured ordered moments by 0.3 μB on average, and gave an order to 10 of 11 that really have none. Its competing phases and elements may have used any of our builds. Put on one zero, their energies agreed within 0.13 meV per atom in nine of ten, but about one magnetic run in fifty ended in another state."}, "notes": ["The moments are spins alone, and a site's is that within a sphere whose radius is about 0.4 of its atom's shortest bond.", "A label such as F2 counts that element's sites, in the structure's order.", "In our tests on five chlorides and bromides, the gap in r²SCAN with a U was up to 1.5 eV too narrow. We have tested no fluoride, whose gap may be several eV too narrow."], "caution": "Some of these results are doubtful; see the notes after them.", "structure": {"cell": {"a": 14.005, "b": 5.163, "c": 15.011, "beta": 91.64}, "sites": [["Ba", "8f", 0.1776, 0.4498, 0.1226], ["Cu", "4a", 0, 0, 0], ["Cr", "8f", 0.1253, 0.4877, 0.3766], ["F", "8f", 0.008, 0.4362, 0.8407], ["F", "8f", 0.0657, 0.0555, 0.1057], ["F", "8f", 0.0785, 0.3191, 0.4794], ["F", "8f", 0.1389, 0.2001, 0.3143], ["F", "8f", 0.1341, 0.2175, 0.9457], ["F", "8f", 0.1814, 0.3316, 0.7841], ["F", "8f", 0.2462, 0.4315, 0.4253]], "relaxed_in": "r²SCAN+U (U = 3 eV on Cu and 1 eV on Cr)", "starting_structure": "a calculated one from the Materials Project"}, "values": {"magnetic_order": "antiferromagnetic", "kind_of_order_is_decided_in_this_method": false, "net_moment_μB_per_formula_unit": 0.0, "site_moments_μB": {"Cu": [0.78, -0.78], "Cr": [1.6, -1.6], "F2": [0.06, -0.06], "F6": [0.03, -0.03]}, "list_of_orders": [{"order": "the ground state's order (spins opposed in all of the Cr–Cu pairs at 3.61 Å, all of the Cr–Cr pairs at 5.10 Å, all of the Cr–Cu pairs at 5.52 Å and none at 6.39 Å)", "energy_meV_per_magnetic_atom": -6.5}, {"order": "spins opposed in all of the Cr–Cu pairs at 3.61 Å, all of the Cr–Cr pairs at 5.10 Å, none of the Cr–Cu pairs at 5.52 Å and none at 6.39 Å", "energy_meV_per_magnetic_atom": -6.5}, {"order": "Cr opposed to Cu (spins opposed in all of the Cr–Cu pairs at 3.61 Å, none of the Cr–Cr pairs at 5.10 Å, all of the Cr–Cu pairs at 5.52 Å and all at 6.39 Å)", "energy_meV_per_magnetic_atom": -6.4}, {"order": "parallel spins", "energy_meV_per_magnetic_atom": 0}]}, "ground_state": {"method": "r²SCAN+U", "program": "dft", "energy_above_hull_meV_per_atom": 46}, "notes_on_the_results": {"notes": ["By their coarse meshes of k-points, the list's energies can be several meV off.", "The magnetic order is undecided, since the lowest states are too close to rank with confidence. One of them has a net moment of 3.0 μB per formula unit, and the values are for another. Spins are opposed in all of the Cr–Cu pairs at 3.61 Å and in all at 3.70 Å. The spins form alternating (111) layers, 2.3 Å apart.", "This is the lowest state found from 19 collinear starts. The list's distances and energies, per Cu or Cr atom, are from rougher runs with fewer k-points, on the structure relaxed from parallel spins. With the full k-points, and relaxed only where that promised a gain, this state lies 6.5 meV per Cu or Cr atom below parallel spins. Relaxing this order promised next to no gain, so its structure is the one to which the parallel start relaxed. The list leaves out further states, from −6.4 up.", "The electrons with a U may settle in several states, and this is the lowest that a search found in this cell."]}}